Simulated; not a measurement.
{"formula": "ScIr3B2", "space_group": "P6/mmm", "property": "Bader charges", "method": {"name": "r²SCAN, with Bader's analysis of the density", "program": "our DFT code", "known_error": "In our tests on over 100 crystals, our DFT code's and VASP's mean charges of an element differed by 0.01 e in the median, and by about 0.3 e at most, in perchlorates, where our DFT code's match a calculation with all the electrons."}, "notes": ["A Bader charge is not an oxidation state: in a salt it's usually smaller, and in an alloy it also counts how the atoms share the space.", "Our own script averages the atoms' charges, and gives any maximum of the density on a bond between two like atoms of a non-metal or metalloid to those atoms.", "Electrons between the atoms, as in an electride, count as an atom's unless the density has a maximum there.", "The values leave out spin–orbit coupling.", "The remaining notes are on the crystal's structure and ground state.", "r²SCAN can give a metal moments that are too large, or that the real one lacks, and can choose the wrong order."], "caution": "The crystal's structure or ground state is in some doubt; see the notes after the results.", "structure": {"cell": {"a": 5.539, "c": 2.903}, "sites": [["Sc", "1a", 0, 0, 0], ["Ir", "3g", 0.5, 0, 0.5], ["B", "2c", "1/3", "2/3", 0]], "relaxed_in": "r²SCAN", "starting_structure": "a calculated one from the Materials Project"}, "values": {"mean_charges_e": {"Sc": 1.59, "Ir": -0.61, "B": 0.12}, "mean_basin_volumes_Å3": {"Sc": 11.3, "Ir": 17.7, "B": 6.4}}, "ground_state": {"method": "r²SCAN", "program": "our DFT code", "energy_above_hull_meV_per_atom": 57, "magnetic_order": "antiferromagnetic", "kind_of_order_is_decided_in_this_method": false}, "notes_on_the_results": {"notes": ["The remaining notes are on the crystal's structure and ground state.", "The magnetic order is undecided, since the lowest states are too close to rank with confidence."]}, "run_times": {"this_property": ["Our DFT code, r²SCAN single point with Bader charges (12 atoms, 850 k-points, spin-polarised): 64 s on 16 vCPUs (AMD EPYC)."]}}